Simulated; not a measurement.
{"formula": "CdSiAs2", "space_group": "I-42d", "property": "relaxed structure and ground state", "method": {"name": "BEEF-vdW", "program": "VASP 6.6.1", "in_general": "The crystal is relaxed with density functional theory in VASP, a plane-wave PAW code, using BEEF-vdW, a nonlocal van der Waals functional that was trained on molecules, solids and surfaces, with spin. DFT starts from a learned potential's guess (PET-MAD or PET-OMat) where that lies near the starting structure, and from the starting structure too where the guess goes far. A few collinear magnetic orders are tried wherever a moment survives, and the relaxation keeps the starting symmetry unless such an order lowers it. All this is at 0 K, for perfectly ordered crystals, without zero-point energy, spin–orbit coupling or a Hubbard U. VASP gives the energies, forces and stresses, and our own optimiser moves the atoms and the cell, with the stress corrected for the finite cutoff."}, "values": {"volume_Å3_per_atom": 25.08, "density_g_per_cm3": 4.81, "formation_energy_eV_per_atom": -0.107, "band_gap_eV": 0.37, "least_direct_gap_eV": 0.37, "magnetic_order": "none"}, "structure": {"cell": {"a": 6.017, "c": 11.085}, "sites": [["Cd", "4a", 0, 0, 0], ["Si", "4b", 0, 0, 0.5], ["As", "8d", 0.2919, 0.25, 0.125]], "relaxed_in": "BEEF-vdW", "starting_structure": "a calculated one from the Materials Project", "before_relaxation": {"space_group": "I-42d", "cell": {"a": 5.915, "c": 10.983}, "sites": [["Cd", "4a", 0, 0, 0], ["Si", "4b", 0, 0, 0.5], ["As", "8d", 0.2907, 0.25, 0.125]]}}, "notes_on_the_results": {"notes": ["Relaxed CdSiAs₂: space group I-42d, 8 atoms in the primitive cell, 25.08 Å³ per atom, 4.81 g/cm³", "Neighbours: Cd has 4 As at 2.70 Å [CdAs₄ tetrahedron, angles 105 to 118°]. Si has 4 As at 2.40 Å [SiAs₄ tetrahedron]. As has 2 Si at 2.40 Å (117° apart) and 2 Cd at 2.70 Å.", "Formation energy: −0.107 eV per atom, from hcp Cd (space group P6_3/mmc), Si (space group Fd-3m) and grey As (space group R-3m).", "Magnetism: no moments survive from a start with parallel spins.", "Band gap (BEEF-vdW): 0.37 eV, direct, at Γ."]}, "run_times": {"this_calculation": ["VASP, BEEF-vdW single point, 3 runs (8 atoms): from 34 s (5×5×5 k-mesh) to 61 s (128 k-points) on 16 vCPUs, summing to 2.3 min.", "The learned potential PET-OMat, finite-difference Hessian to precondition DFT's relaxation (8 atoms): 9 s on 4 vCPUs (AMD EPYC).", "VASP, BEEF-vdW relaxation (8 atoms, 75 k-points, 3 steps): 99 s on 16 vCPUs (Intel Xeon).", "VASP, BEEF-vdW single point with band energies (8 atoms, 5×5×5 k-mesh, bands at 76 k-points): 76 s on 16 vCPUs (Intel Xeon).", "Together these used 84 vCPU-minutes."]}}